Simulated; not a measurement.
{"formula": "ZnO", "crystal": "ZnO", "space_group": "P6_3mc", "property": "how much a point defect lowers the lattice thermal conductivity", "of": {"defect": "Mg on Zn's site", "site": "2b (0.3333, 0.6667, -0.0003)", "charge": 0, "unpaired_electrons": 0, "guest's_distance_from_that_site_in_r²SCAN_Å": 0.01, "masses_amu": {"Mg": 24.3, "Zn": 65.4}, "1e20_per_cm3_as_percent_of_the_atoms": 0.12}, "series": ["Defects on Zn's site in ZnO, at a charge of 0, as scatterers of heat", "Mg on Zn's site in ZnO, at each charge, as a scatterer of heat", "Mg on Zn's site in different crystals, at a charge of 0, as a scatterer of heat"], "method": {"programs": "VASP 6.6.1 for the forces, phono3py 4.13 for three-phonon scattering and the Boltzmann equation, FourPhonon 1.3 for four-phonon scattering, and our own scripts for the sum over the three lowest branches, isotope scattering (by Tamura's formula), relaxations, force constants and T-matrix", "steps": ["The defect's spin and starting structure were taken from a separate search of ours in VASP, among several structures. By that search's energies in r²SCAN, set against HSE06's band edges, this is its stable charge for Fermi levels from 0 to 2.54 eV above the valence-band top, in a gap of 2.54 eV.", "It was relaxed in r²SCAN in supercells of 72 and 192 sites, and from r²SCAN's structure in HSE06 and in PBEsol in 72, each at that method's own lattice constants. Since one k-point can distort a defect in the small supercell, r²SCAN relaxed it there with 3 symmetric ones, and the force that one alone then leaves was taken out of the other two methods' relaxations. Its distances and stretching constants are given for the large supercell in r²SCAN, and for the small one in the other two.", "In each of those, force constants were calculated for the guest and its first neighbours, and for any far-moved or spin-bearing atoms and their neighbours, by moves of ±0.02 Å, with symmetry used for equivalent atoms. In r²SCAN's small supercell that was done for the nearest 18 atoms, out to about the second neighbours, and every method takes the outer ones' part from there. HSE06 and PBEsol take the change from the small supercell to the large one from r²SCAN. Further out, to about 9 Å, the change in the force constants comes from the defect's strain and the pure crystal's third-order constants.", "Each phonon's rate of scattering is the T-matrix's, which holds to all orders for one defect in an endless crystal (after Mingo and others, 2010). It's averaged over the defect's orientations, multiplied by the concentration, and added to the phonon's other rates. A rate that is given for a frequency is a weighted mean over the phonons within about 12% of it, each scaled to it as the fourth power (or within about 20% and as the square, for the pure crystal's). So near a sharp resonance it can be far from the rate at that very frequency. Mass and bonds interfere, so their separate parts don't add up to the whole. A resonance here is a frequency at which one scattering channel's phase shift rises through an odd multiple of π/2, where that channel scatters as strongly as it can. It may be sharp or very broad, and is counted only if the shift goes on by at least 0.1π before it falls back. The shifts are found with the crystal's spectrum smoothed over about 0.2% of its highest frequency, so a resonance that needs a sharper feature of that spectrum, such as a flat band's edge, isn't counted. In 200 tests on coarser grids of frequencies and wavevectors, 96% gave the same result within 3%. In the others the lowest resonance moved by up to 60%, or was found on only one grid.", "The pure crystal was relaxed in each method, at 0 K and with no thermal expansion. HSE06's was relaxed in r²SCAN with the hybrid's change in the forces and stress added, as found in a supercell of 72 atoms.", "Its harmonic force constants come from moving each atom by ±0.02 Å, in r²SCAN in a supercell of 192 atoms. HSE06's and PBEsol's are those, plus the method's own difference from r²SCAN in 72 atoms. Each supercell has one k-point, away from Γ, and a cutoff of 420 eV. The dipoles' long-range part has VASP's Born charges in PBEsol, and the electronic permittivity in r²SCAN from our DFT code. It's multiplied by 1.09 in HSE06 and 0.88 in PBEsol, as fitted to their distant force constants.", "Its third- and fourth-order constants were fitted to the forces in small, randomly shaken supercells, in r²SCAN and in PBEsol. HSE06 has no fit of its own. It takes r²SCAN's, with the third order multiplied by 0.94, the ratio of the two methods' cubic forces in one shaken supercell.", "The conductivity is the lattice's alone, with three-phonon, four-phonon and natural isotope scattering, and is a mean over directions unless one is named. Relaxation times were summed over a mesh of 10,625 wavevectors, except in the three lowest branches, which our own script summed over 6,000 distinct ones that crowd towards Γ. There the three- and four-phonon rates are interpolated, with the three-phonon ones near Γ calculated on meshes two and four times as fine. For longer waves than were calculated, both are taken to fall as the square of the frequency. What the full solution of the Boltzmann equation adds to the relaxation times' result was taken from a mesh of 2,025 wavevectors, and the tunnelling between branches was added."], "known_error": "This method missed our pass mark against measurements at 300 K. For 11 impurities that give few free carriers, r²SCAN's added thermal resistivity is typically off by a factor of 1.6, either way, where the mark was 1.5. The worst three are off by 2.5 to 3, and the conductivity itself typically by 22%. Of 21 pairs of their samples that differ clearly, 15 are in the right order. A twelfth impurity gave no result. No oxide is in that check. The change in the force constants is cut off beyond the nearest atoms, in every method alike. Against r²SCAN's own forces for a frozen sound wave, on ten dopants, that put the bonds' part of the scattering off by about 10% in the middle of the acoustic band, and by a typical factor of 1.5 (2.7 at worst) at the lowest frequencies tested, either way. Against published calculations of 12 defects, r²SCAN's added resistivity is within 40% for nine. For three shallow dopants it's about two to four times smaller than theirs, which we haven't explained."}, "results": {"r²SCAN": {"mean_conductivity_at_300_K_W_per_m_K": {"pure": 45.6, "1e17 per cm³": 45.6, "1e18 per cm³": 45.5, "1e19 per cm³": 45.0, "1e20 per cm³": 40.8, "1e21 per cm³": 25.1}, "defects_per_cm3_that_lower_it_by": {"a tenth": 9.3e+19, "half": "over 1e21"}, "with_1e20_defects_per_cm3": {"fall_at_300_K_percent": 11, "added_thermal_resistivity_at_300_K_m_K_per_kW": 2.6, "conductivity_at_300_K_with_part_of_the_scattering_W_per_m_K": {"the change of mass alone": 41.5, "the change of the bonds alone": 44.5}, "other_conductivities_W_per_m_K": {"across c, at 300 K": {"pure": 44.1, "with_defects": 39.5}, "along c, at 300 K": {"pure": 48.6, "with_defects": 43.4}, "at 200 K": {"pure": 77.9, "with_defects": 66.0}, "at 400 K": {"pure": 31.5, "with_defects": 29.0}, "at 600 K": {"pure": 18.9, "with_defects": 17.9}, "with boundaries that limit free paths to 20 nm, at 300 K": {"pure": 11.0, "with_defects": 10.2}, "with boundaries that limit free paths to 100 nm, at 300 K": {"pure": 22.2, "with_defects": 19.8}, "with boundaries that limit free paths to 1000 nm, at 300 K": {"pure": 36.3, "with_defects": 32.2}}, "below_which_half_of_the_heat_is_carried_by_relaxation_times_at_300_K": {"frequency_THz": {"pure": 2.4}, "free_path_nm": {"pure": 98}}, "mean_scattering_rates_of_phonons_at_300_K_per_ns": {"1.5 THz": {"by_the_defects": 0.44, "by_their_mass_alone": 0.32, "by_their_bonds_alone": 0.081, "in_the_pure_crystal": 14}, "2 THz": {"by_the_defects": 1.3, "by_their_mass_alone": 0.98, "by_their_bonds_alone": 0.25, "in_the_pure_crystal": 22}, "3 THz": {"by_the_defects": 12, "by_their_mass_alone": 8.9, "by_their_bonds_alone": 3.7, "in_the_pure_crystal": 72}, "4 THz": {"by_the_defects": 29, "by_their_mass_alone": 24, "by_their_bonds_alone": 8.7, "in_the_pure_crystal": 120}}}, "lowest_resonance": {"frequency_THz": 5.4}, "the_guest's_neighbours": [{"to": "4 O", "distance_Å": 1.96, "stretching_constant_eV_per_Å2": 6.7}], "Zn's_neighbours_in_the_pure_crystal": [{"to": "3 O", "distance_Å": 1.97, "stretching_constant_eV_per_Å2": 6.0}, {"to": "1 O", "distance_Å": 1.98, "stretching_constant_eV_per_Å2": 5.6}], "principal_stiffnesses_against_moving_that_atom_alone_eV_per_Å2": {"Mg": [13.2, 14.1, 14.1], "Zn in the pure crystal": [10.8, 11.5, 11.5]}}, "HSE06": {"mean_conductivity_at_300_K_W_per_m_K": {"pure": 51.5, "1e17 per cm³": 51.5, "1e18 per cm³": 51.5, "1e19 per cm³": 50.9, "1e20 per cm³": 46.6, "1e21 per cm³": 29.5}, "defects_per_cm3_that_lower_it_by": {"a tenth": 1e+20, "half": "over 1e21"}, "with_1e20_defects_per_cm3": {"fall_at_300_K_percent": 9.6, "added_thermal_resistivity_at_300_K_m_K_per_kW": 2.1, "conductivity_at_300_K_with_part_of_the_scattering_W_per_m_K": {"the change of mass alone": 47.2, "the change of the bonds alone": 50.8}, "other_conductivities_W_per_m_K": {"across c, at 300 K": {"pure": 50.4, "with_defects": 45.6}, "along c, at 300 K": {"pure": 53.7, "with_defects": 48.6}, "at 200 K": {"pure": 88.8, "with_defects": 76.2}, "at 400 K": {"pure": 35.4, "with_defects": 32.9}, "at 600 K": {"pure": 21.1, "with_defects": 20.1}, "with boundaries that limit free paths to 20 nm, at 300 K": {"pure": 11.0, "with_defects": 10.2}, "with boundaries that limit free paths to 100 nm, at 300 K": {"pure": 22.6, "with_defects": 20.3}, "with boundaries that limit free paths to 1000 nm, at 300 K": {"pure": 39.1, "with_defects": 35.0}}, "below_which_half_of_the_heat_is_carried_by_relaxation_times_at_300_K": {"frequency_THz": {"pure": 2.3}, "free_path_nm": {"pure": 140}}, "mean_scattering_rates_of_phonons_at_300_K_per_ns": {"1.5 THz": {"by_the_defects": 0.36, "by_their_mass_alone": 0.28, "by_their_bonds_alone": 0.042, "in_the_pure_crystal": 11}, "2 THz": {"by_the_defects": 1.1, "by_their_mass_alone": 0.86, "by_their_bonds_alone": 0.14, "in_the_pure_crystal": 18}, "3 THz": {"by_the_defects": 8.1, "by_their_mass_alone": 6.3, "by_their_bonds_alone": 2.2, "in_the_pure_crystal": 66}, "4 THz": {"by_the_defects": 25, "by_their_mass_alone": 21, "by_their_bonds_alone": 5.5, "in_the_pure_crystal": 130}}}, "lowest_resonance": {"frequency_THz": 5.5}, "the_guest's_neighbours": [{"to": "3 O", "distance_Å": 1.96, "stretching_constant_eV_per_Å2": 6.4}, {"to": "1 O", "distance_Å": 1.98, "stretching_constant_eV_per_Å2": 5.9}], "Zn's_neighbours_in_the_pure_crystal": [{"to": "3 O", "distance_Å": 1.98, "stretching_constant_eV_per_Å2": 5.6}, {"to": "1 O", "distance_Å": 1.99, "stretching_constant_eV_per_Å2": 5.2}], "principal_stiffnesses_against_moving_that_atom_alone_eV_per_Å2": {"Mg": [12.6, 13.8, 13.8], "Zn in the pure crystal": [10.6, 11.4, 11.4]}}, "PBEsol": {"mean_conductivity_at_300_K_W_per_m_K": {"pure": 44.0, "1e17 per cm³": 43.9, "1e18 per cm³": 43.9, "1e19 per cm³": 43.4, "1e20 per cm³": 39.6, "1e21 per cm³": 24.9}, "defects_per_cm3_that_lower_it_by": {"a tenth": 1e+20, "half": "over 1e21"}, "with_1e20_defects_per_cm3": {"fall_at_300_K_percent": 9.8, "added_thermal_resistivity_at_300_K_m_K_per_kW": 2.5, "conductivity_at_300_K_with_part_of_the_scattering_W_per_m_K": {"the change of mass alone": 40.1, "the change of the bonds alone": 43.1}, "other_conductivities_W_per_m_K": {"across c, at 300 K": {"pure": 42.8, "with_defects": 38.6}, "along c, at 300 K": {"pure": 46.3, "with_defects": 41.8}, "at 200 K": {"pure": 75.2, "with_defects": 64.5}, "at 400 K": {"pure": 30.4, "with_defects": 28.1}, "at 600 K": {"pure": 17.9, "with_defects": 17.1}, "with boundaries that limit free paths to 20 nm, at 300 K": {"pure": 10.4, "with_defects": 9.62}, "with boundaries that limit free paths to 100 nm, at 300 K": {"pure": 20.8, "with_defects": 18.7}, "with boundaries that limit free paths to 1000 nm, at 300 K": {"pure": 34.5, "with_defects": 30.8}}, "below_which_half_of_the_heat_is_carried_by_relaxation_times_at_300_K": {"frequency_THz": {"pure": 2.2}, "free_path_nm": {"pure": 110}}, "mean_scattering_rates_of_phonons_at_300_K_per_ns": {"1.5 THz": {"by_the_defects": 0.42, "by_their_mass_alone": 0.34, "by_their_bonds_alone": 0.058, "in_the_pure_crystal": 13}, "2 THz": {"by_the_defects": 1.3, "by_their_mass_alone": 1.0, "by_their_bonds_alone": 0.21, "in_the_pure_crystal": 22}, "3 THz": {"by_the_defects": 12, "by_their_mass_alone": 9.9, "by_their_bonds_alone": 3.6, "in_the_pure_crystal": 77}, "4 THz": {"by_the_defects": 31, "by_their_mass_alone": 27, "by_their_bonds_alone": 9.1, "in_the_pure_crystal": 120}}}, "lowest_resonance": {"frequency_THz": 5.1}, "the_guest's_neighbours": [{"to": "4 O", "distance_Å": 1.97, "stretching_constant_eV_per_Å2": 6.4}], "Zn's_neighbours_in_the_pure_crystal": [{"to": "4 O", "distance_Å": 1.97, "stretching_constant_eV_per_Å2": 5.6}], "principal_stiffnesses_against_moving_that_atom_alone_eV_per_Å2": {"Mg": [12.2, 13.2, 13.2], "Zn in the pure crystal": [10.4, 10.9, 10.9]}}}, "agreement": "At 300 K, 1e20 of these defects per cm³ lower the mean conductivity by 11% in r²SCAN, 9.6% in HSE06 and 9.8% in PBEsol. So the methods roughly agree on the added resistivity, whose largest value is 1.25 times the smallest. Beside that of the Zn that it replaces, the guest's mean stiffness is 22% higher in r²SCAN, 20% higher in HSE06 and 20% higher in PBEsol. In every method the change of mass alone scatters more than that of the bonds. The lowest resonance is at 5.4 THz in r²SCAN, 5.5 THz in HSE06 and 5.1 THz in PBEsol.", "structure": {"host": {"cell_in_Å": {"r²SCAN": {"a": 3.241, "c": 5.22}, "HSE06": {"a": 3.255, "c": 5.244}, "PBEsol": {"a": 3.236, "c": 5.225}}, "sites_in_r²SCAN": [["Zn", "2b", 0.3333, 0.6667, -0.0003], ["O", "2b", 0.3333, 0.6667, 0.3793]], "starting_structure": "a measured one from the Crystallography Open Database"}, "the_guest's_place_in_r²SCAN_as_fractions_of_the_cell": [0.333, 0.667, 0.999], "nearby_atoms_in_r²SCAN_in_Å_from_the_guest_with_x_along_a_and_y_in_the_plane_of_a_and_b": [["Mg", 0.0, 0.0, 0.0], ["O", 1.61, -0.93, -0.62], ["O", 0.0, 1.86, -0.62], ["O", -1.61, -0.93, -0.62], ["O", 0.0, 0.0, 1.97], ["Zn", 0.0, 1.88, -2.6], ["Zn", 1.61, -0.93, 2.62], ["Zn", 1.63, -0.94, -2.6], ["Zn", 0.0, 1.86, 2.62], ["Zn", -1.62, -0.93, 2.62], ["Zn", -1.63, -0.94, -2.6], ["O", 0.0, 0.0, -3.22], ["Zn", -1.61, 2.81, 0.0], ["Zn", 1.63, -2.8, 0.0], ["Zn", 3.24, -0.01, 0.0], ["Zn", 1.62, 2.81, 0.0], ["Zn", -3.24, -0.01, 0.0], ["Zn", -1.62, -2.8, 0.0]]}, "notes": {"on all the methods": ["These values are for this defect alone, spread at random, with no clusters or precipitates. The higher concentrations may be far more than the crystal can dissolve.", "Spin–orbit coupling is left out.", "In r²SCAN, the added resistivity at 1e20 per cm³ changes by 3.3% without the finest mesh of wavevectors, by relaxation times, and by 0.98% if the second neighbours' own force constants come from the strain alone.", "The pure crystal's own force constants and scattering rates were calculated once beforehand, in 715 core-hours, which the runs below leave out."]}, "run_times": ["r²SCAN relaxation in VASP, 2 runs (72 to 192 atoms): 1,154 to 2,538 s each on 32 vCPUs (AMD EPYC, Intel Xeon).", "r²SCAN relaxation in VASP (72 atoms): 195 s on 16 vCPUs (AMD EPYC).", "r²SCAN force constants in VASP, 2 runs (72 atoms): 2,000 to 2,929 s each on 16 vCPUs (AMD EPYC, Intel Xeon).", "the change in the force constants, and the supercell's stability, 8 runs: 1 to 3 s each on 4 vCPUs (AMD EPYC, Intel Xeon).", "r²SCAN force constants in VASP, 3 runs (192 atoms): 2,908 to 5,564 s each on 32 vCPUs (AMD EPYC, Intel Xeon).", "the T-matrix, and the Boltzmann equation in phono3py, 3 runs: 168 to 267 s each on 16 vCPUs (AMD EPYC, Intel Xeon).", "the scattering's phase shifts, for any resonances, 3 runs: 67 to 77 s each on 16 vCPUs (AMD EPYC, Intel Xeon).", "HSE06 relaxation in VASP (72 atoms): 517 s on 32 vCPUs (Intel Xeon).", "HSE06 force constants in VASP, 3 runs (72 atoms): 1,443 to 2,269 s each on 32 vCPUs (AMD EPYC).", "PBEsol relaxation in VASP (72 atoms): 131 s on 16 vCPUs (Intel Xeon).", "PBEsol force constants in VASP (72 atoms): 1,109 s on 16 vCPUs (AMD EPYC)."]}